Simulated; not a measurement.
{"formula": "SrFe2F6", "space_group": "C2/m", "property": "relaxed structure and formation energy", "method": {"name": "r²SCAN+U (U = 2.5 eV on Fe)", "program": "dft", "known_error": "On oxides and halides with a U in our tests, it missed measured formation enthalpies by 0.03 eV per atom and volumes by 1% on average. Its competing phases and elements may have used any of our builds. Put on one zero, their energies agreed within 0.13 meV per atom in nine of ten, but about one magnetic run in fifty ended in another state."}, "notes": ["The hull is built from a list of measured and predicted phases of these elements, in the same method. Most of those were relaxed by a learned potential and then loosely by DFT, which in a few left the potential's cell as it was.", "The energies of the metals with a U, and of O₂, F₂ and Cl₂, each have a shift that is fitted to measured formation enthalpies.", "In our tests on fluorides of Cr and Co, the method favoured the metal's higher valence by about 0.2 eV per metal atom, which bears on the energy above the hull.", "A label such as F1 counts that element's sites, in the structure's order.", "The formation energy is relative to fcc Sr (ferromagnetic in r²SCAN, unlike the real metal; the moments lower that metal by about 8 meV per Sr atom), Fe's fitted energy and F₂'s fitted energy.", "Our list of phases has no other structure of this formula, so none was compared.", "Its gap is called direct or indirect in the zone of the magnetic cell, which is twice as large as the crystal's primitive cell and folds its bands.", "In our tests on five chlorides and bromides, the gap in r²SCAN with a U was up to 1.5 eV too narrow. We have tested no fluoride, whose gap may be several eV too narrow.", "r²SCAN+U can choose the wrong magnetic order, or give one to a crystal that really has none."], "caution": "Some of these results are doubtful; see the notes after them.", "values": {"formation_energy_eV_per_atom": -3.061, "energy_above_hull_meV_per_atom": 49, "band_gap_eV": 2.96, "gap_is_direct": false, "least_direct_gap_eV": 2.98, "density_g_per_cm3": 3.75, "volume_Å3_per_atom": 15.4, "magnetic_order": "antiferromagnetic", "kind_of_order_is_decided_in_this_method": true, "net_moment_μB_per_formula_unit": 0.0, "dimensions_of_bonding": 3, "is_polar": false, "nearest_neighbours_Å": {"Fe–F": 1.97, "Sr–F": 2.43}, "neighbours": {"Sr": "8 F (2 at 2.43, 4 at 2.48 and 2 at 2.89 Å)", "Fe": "6 F at 1.97 to 2.17 Å [FeF₆ octahedron, angles 78 to 103°]", "F1": "2 Fe at 2.01 and 2.12 Å (102° apart) and 1 Sr at 2.43 Å", "F2": "3 Fe (2 at 2.13 and 1 at 2.17 Å) and 1 Sr at 2.89 Å", "F3": "1 Fe at 1.97 Å and 2 Sr at 2.48 Å"}, "shortest_distances_of_other_pairs_Å": {"Fe–Fe": 3.21, "Sr–Fe": 3.79}, "lowest_mixture_of_other_formulas": [{"formula": "FeF2", "space_group": "P4_2/mnm", "share_of_atoms": 0.667, "formation_energy_eV_per_atom": -2.537, "structure_is_from": "the Materials Project"}, {"formula": "SrF2", "space_group": "Fm-3m", "share_of_atoms": 0.333, "formation_energy_eV_per_atom": -4.254, "structure_is_from": "the Materials Project"}], "energy_above_that_mixture_meV_per_atom": 49}, "structure": {"cell": {"a": 10.502, "b": 4.144, "c": 7.421, "beta": 120.88}, "sites": [["Sr", "2a", 0, 0, 0], ["Fe", "4i", 0.1758, 0, 0.5911], ["F", "4i", 0.0166, 0, 0.6858], ["F", "4i", 0.2759, 0, 0.3984], ["F", "4i", 0.3495, 0, 0.8787]], "relaxed_in": "r²SCAN+U (U = 2.5 eV on Fe)", "before_relaxation": {"source": "a calculated one from the Alexandria database", "space_group": "C2/m", "cell": {"a": 10.737, "b": 4.016, "c": 7.586, "beta": 118.75}, "sites": [["Sr", "2a", 0, 0, 0], ["Fe", "4i", 0.1688, 0, 0.5934], ["F", "4i", 0.0174, 0, 0.69], ["F", "4i", 0.2967, 0, 0.4243], ["F", "4i", 0.3471, 0, 0.8753]]}}, "notes_on_the_results": {"notes": ["DFT reaches this structure both by itself and after a learned potential has taken the relaxation's first steps. No distortion of lower symmetry was looked for, except any that an order of spins or orbitals brings, so the crystal may be unstable against one.", "Through its 8 F, Sr shares edges with 2 Sr and 6 Fe, and corners with 2 Fe. Through its 6 F, Fe shares edges with 3 Sr and 3 Fe, and corners with 1 Sr and 2 Fe (Fe–F–Fe 154°).", "Occupations of the d shells' natural orbitals, out of 1 for each spin, with U = 2.5 eV on Fe: Fe, majority 1.00 × 4, 0.99 and minority 1.00, 0.10, 0.05, 0.03 × 2.", "The electrons with a U may settle in several states, and this is the lowest that a search found in this cell."]}, "run_times": {"relaxation_and_ground_state": ["The learned potential PET-OMat, first guess at the structure, which DFT may not use (9 atoms): 12 s on 4 vCPUs (AMD EPYC).", "r²SCAN+U single point, 36 runs: from 6 s (9 atoms, 72 k-points, light settings) to 1.7 min (18 atoms, 18 k-points, spin-polarised, light settings) on 4 vCPUs (AMD EPYC), summing to 9.1 min.", "r²SCAN+U single point, 15 runs (spin-polarised): from 5 s (18 atoms, 50 k-points, light settings) to 73 s (18 atoms, 120 k-points, light settings) on 16 vCPUs, summing to 4.8 min.", "r²SCAN+U search for the lowest filling of the orbitals, 4 runs (spin-polarised, light settings): from 24 s to 1.8 min (both of those: 18 atoms, 12 k-points) on 4 vCPUs (AMD EPYC), summing to 3.3 min.", "r²SCAN+U relaxation, 3 runs (spin-polarised): from 6 s (9 atoms, 72 k-points, 5 steps) to 2.9 min (18 atoms, 144 k-points, 14 steps) on 16 vCPUs (AMD EPYC), summing to 3.2 min.", "r²SCAN+U relaxation (9 atoms, 50 k-points, spin-polarised, 5 steps): 12 s on 4 vCPUs (AMD EPYC).", "r²SCAN+U single point, 3 runs (9 atoms, 192 k-points, spin-polarised, light settings): 64 s to 1.7 min each on 4 vCPUs (AMD EPYC), summing to 3.9 min.", "r²SCAN+U single point, 7 runs (spin-polarised): from 21 s (18 atoms, 96 k-points, light settings) to 9.5 min (18 atoms, 144 k-points) on 16 vCPUs, summing to 12 min.", "r²SCAN+U single point with band energies, 2 runs (18 atoms, 144 k-points, spin-polarised): 26 s (bands at 59 k-points) and 50 s (bands at 155 k-points) on 16 vCPUs (AMD EPYC).", "Together these used 6.7 vCPU-hours."]}}